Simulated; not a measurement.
{"formula": "Sr2AgNpS5", "space_group": "Cmc2_1", "property": "effective masses", "method": {"name": "r²SCAN without spin–orbit coupling or phonons, as the bare bands' conductivity masses, averaged over each edge's carriers at 300 K", "program": "The DFT code and BoltzTraP2 26.3.1", "known_error": "We have no test on magnets or on bands as narrow as its electrons', whose masses depend strongly on the functional, and whose real carriers often hop as small polarons."}, "notes": ["A carrier's mass is the harmonic mean over directions.", "The distance to the next band is the least at one k-point, among the states within 0.1 eV of the edge.", "The moments are held in their order, which a real crystal may have lost at 300 K. Another order, even of nearly the same energy, can halve or double a heavy mass.", "Values are capped at 50 mₑ. A heavier mass is only rough, and the interpolation's noise can make it far too light.", "In reality an actinide's 5f bands are much changed by spin–orbit coupling and by correlation, which are left out, so the figures for any edge that is made of them are only a rough guide.", "Coordinates of k are in the reciprocal axes of the conventional cell.", "The remaining notes are on the crystal's structure and ground state.", "A partly filled 5f shell has several states in r²SCAN, and a calculation can end in one that is up to 0.1 eV per atom above the lowest, with another gap and another ranking of the magnetic orders.", "The ground state's moments on neptunium are the spins alone, without the orbital moments that spin–orbit coupling brings. The real moments on neptunium, and their order, may be quite different, or they may vanish.", "r²SCAN puts the filled 5f levels of neptunium too high and the empty ones too low, so the real gap may be much wider than r²SCAN's.", "With spin–orbit coupling a gap in r²SCAN is usually too narrow, so it needn't be nearer the real one than the gap without.", "r²SCAN can choose the wrong magnetic order, or give one to a crystal that really has none."], "caution": "Some of these results are doubtful; see the notes after them.", "values": {"electron_mass_mₑ": 5.9, "electron_masses_by_direction_mₑ": {"along b": 2.3, "along a": 17, "along c": "over 50"}, "electron_density_of_states_mass_mₑ": 13, "effective_density_of_conduction_states_at_300_K_per_cm3": 1.2e+21, "conduction_bottom_at": "zone-boundary point k = (0.5, 0.5, 0.5)", "distance_to_the_next_conduction_band_of_its_spin_eV": 0.05, "hole_mass_mₑ": 2.8, "hole_masses_by_direction_mₑ": {"along c": 1.5, "along a": 2.8, "along b": 24}, "hole_density_of_states_mass_mₑ": 3.2, "effective_density_of_valence_states_at_300_K_per_cm3": 1.4e+20, "valence_top_at": "zone-boundary point k = (0, 1, 0)", "distance_to_the_next_valence_band_of_its_spin_eV": 0.11}, "structure": {"cell": {"a": 4.075, "b": 17.176, "c": 12.569}, "sites": [["Ag", "4a", 0, 0.0581, 0], ["Sr", "4a", 0, 0.3786, 0.129], ["Sr", "4a", 0, 0.3973, 0.7583], ["Np", "4a", 0, 0.2906, 0.4221], ["S", "4a", 0, 0.0036, 0.6754], ["S", "4a", 0, 0.1409, 0.4383], ["S", "4a", 0, 0.2036, 0.0642], ["S", "4a", 0, 0.218, 0.7807], ["S", "4a", 0, 0.4344, 0.385]], "relaxed_in": "r²SCAN", "starting_structure": "a calculated one from the Alexandria database"}, "ground_state": {"method": "r²SCAN", "program": "dft", "energy_above_hull_meV_per_atom": 69, "magnetic_order": "antiferromagnetic"}, "notes_on_the_results": {"notes": ["Electrons, whose edge lies at the zone-boundary point k = (0.5, 0.5, 0.5): 2.28 mₑ along b, 16.6 along a and 190 along c, with a harmonic mean of 5.95. Their density-of-states mass, with all bands and valleys, is 12.8 mₑ. At the edge's own wavevector, the next band of its spin lies 0.18 eV higher. Among the states within 0.1 eV of the edge, that vertical distance falls to about 0.05 eV.", "HSE06 puts the conduction bottom at zone-boundary point k = (0.5, 0.5, 0), so the electrons' masses may differ from these."]}, "run_times": {"this_property": ["r²SCAN single point with band energies, 7 runs (18 atoms, 120 k-points, spin-polarised): from 3.5 min (bands at 43 k-points) to 11 min (bands at 320 k-points) on 16 vCPUs (Intel Xeon), summing to 46 min.", "BoltzTraP2, band interpolation and Boltzmann transport (18 atoms, 18 bands, 655 irreducible k-points): 26 s on 4 vCPUs (Intel Xeon).", "Together these used 12 vCPU-hours."]}}